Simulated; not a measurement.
{"formula": "K2CaPuO6", "space_group": "Fm-3m", "property": "effective masses", "method": {"name": "r²SCAN without spin–orbit coupling or phonons, as the bare bands' conductivity masses, averaged over each edge's carriers at 300 K", "program": "The DFT code and BoltzTraP2 26.3.1"}, "notes": ["The distance to the next band is the least at one k-point, among the states within 0.1 eV of the edge.", "Values are capped at 50 mₑ. A heavier mass is only rough, and the interpolation's noise can make it far too light.", "In reality an actinide's 5f bands are much changed by spin–orbit coupling and by correlation, which are left out, so the figures for any edge that is made of them are only a rough guide.", "Coordinates of k are in the reciprocal axes of the conventional cell.", "The remaining notes are on the crystal's structure and ground state.", "The ground state's two gaps alone don't show whether spin–orbit coupling has inverted the bands.", "Where empty 5f levels set the gap, that in r²SCAN can be far narrower than a hybrid functional's, and we haven't tested it against measurement.", "With spin–orbit coupling a gap in r²SCAN is usually too narrow, unless the bands are inverted, so it needn't be nearer the real one than the gap without."], "caution": "Some of these results are doubtful; see the notes after them.", "structure": {"cell": {"a": 8.531}, "sites": [["K", "8c", 0.25, 0.25, 0.25], ["Ca", "4a", 0, 0, 0], ["Pu", "4b", 0.5, 0.5, 0.5], ["O", "24e", 0.2706, 0, 0]], "relaxed_in": "r²SCAN", "starting_structure": "a calculated one from the Alexandria database"}, "values": {"electron_mass_mₑ": "over 50", "electron_density_of_states_mass_mₑ": "over 50", "conduction_bottom_at": "Γ", "distance_to_the_next_conduction_band_eV": 1.06, "hole_mass_mₑ": 5.8, "hole_density_of_states_mass_mₑ": 31, "effective_density_of_valence_states_at_300_K_per_cm3": 4.4e+21, "valence_top_at": "near k = (0.51, 0.51, 0)", "distance_to_the_next_valence_band_eV": 0.0}, "ground_state": {"method": "r²SCAN", "program": "dft", "energy_above_hull_meV_per_atom": 45, "magnetic_order": "none"}, "notes_on_the_results": {"notes": ["The conduction band comes within 0.02 eV of its bottom at a point near k = (0.51, 0.51, 0) too.", "Electrons, whose edge lies at Γ: 4600 mₑ in all directions. Their band comes within 0.02 eV of that edge at a point near k = (0.51, 0.51, 0), where the gap counts as direct. Their density-of-states mass, with all bands and valleys, is 54 mₑ. At the edge's own wavevector, the next band lies 1.28 eV higher. Among the states within 0.1 eV of the edge, that vertical distance falls to about 1.06 eV.", "HSE06 puts the valence top at Γ, so the holes' masses may differ from these.", "With spin–orbit coupling the conduction bottom is at L, so the electrons' masses may differ from these.", "The gap of these bands, 0.66 eV, is well under HSE06's with spin–orbit coupling, 2.09, so their edges may be other states than the real ones, or have other shapes."], "on_the_method": {"known_error": "We have no test on bands as narrow as its electrons' and holes', whose masses depend strongly on the functional, and whose real carriers often hop as small polarons."}}, "run_times": {"this_property": ["r²SCAN single point with band energies, 3 runs (10 atoms, 5×5×5 k-mesh): from 6 s (bands at 1 k-point) to 19 s (bands at 120 k-points) on 4 vCPUs (Intel Xeon), summing to 34 s.", "r²SCAN single point with band energies, 3 runs (10 atoms, 5×5×5 k-mesh): from 5 s (bands at 320 k-points) to 10 s (bands at 248 k-points) on 16 vCPUs, summing to 23 s.", "BoltzTraP2, band interpolation and Boltzmann transport (10 atoms, 7 bands, 352 irreducible k-points): 12 s on 4 vCPUs (AMD EPYC).", "Together these used 9.2 vCPU-minutes."]}}